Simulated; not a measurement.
{"formula": "CuCd2F6", "space_group": "P4_2/mnm", "property": "electric field gradients and quadrupole couplings", "method": {"name": "r²SCAN+U (U = 3 eV on Cu)", "program": "dft", "known_error": "In our tests on 74 crystals, none a known magnet or with a U, 83 quadrupole couplings lay typically 10% from the measured ones, but small ones can be far off, and in four salts with nearly degenerate d orbitals Fe's Mössbauer splittings were mostly 1.6 to 3 times too large."}, "notes": ["The gradients are for atoms at rest. Vzz is the tensor's principal value of largest size. A coupling is the size of eQVzz/h, for the isotope's tabulated quadrupole moment Q (Stone, IAEA, INDC(NDS)-0833, 2021). A site's number counts its element's sites in the structure's order.", "The gradients are those of the magnetic state, whose order, uneven filling of the orbitals or slight distortion can give a site a gradient or an asymmetry that the structure's symmetry forbids. Where it makes a site's atoms differ, the largest is given. An NQR line leaves out the hyperfine field of that order, which would split it.", "The remaining notes are on the crystal's structure and ground state.", "In our tests on five chlorides and bromides, the gap in r²SCAN with a U was up to 1.5 eV too narrow. We have tested no fluoride, whose gap may be several eV too narrow.", "r²SCAN+U can choose the wrong magnetic order, or give one to a crystal that really has none."], "caution": "Some of these results are doubtful; see the notes after them.", "structure": {"cell": {"a": 4.907, "c": 10.287}, "sites": [["Cu", "2a", 0, 0, 0], ["Cd", "4e", 0, 0, 0.3347], ["F", "4f", 0.2777, 0.2777, 0], ["F", "8j", 0.3111, 0.3111, 0.3425]], "relaxed_in": "r²SCAN+U (U = 3 eV on Cu)", "starting_structure": "a calculated one from the Alexandria database"}, "values": {"sites": {"Cu": {"Vzz_1e21_V_per_m2": 30.2, "asymmetry": 0.22, "Vzz_axis": "at right angles to c (towards a neighbouring F)", "isotope": "63Cu", "quadrupole_coupling_size_MHz": 161, "highest_NQR_line_MHz": 80.9}, "Cd": {"Vzz_1e21_V_per_m2": 6.88, "asymmetry": 0.96}, "F1": {"Vzz_1e21_V_per_m2": 9.82, "asymmetry": 0.81}, "F2": {"Vzz_1e21_V_per_m2": -7.3, "asymmetry": 0.38}}}, "ground_state": {"method": "r²SCAN+U", "program": "dft", "energy_above_hull_meV_per_atom": 57, "magnetic_order": "antiferromagnetic"}, "notes_on_the_results": {"notes": ["By Löwdin's projections, Cu's d orbitals hold 9.13 electrons, and dxy + dx²−y² − (dxz + dyz)/2 − dz² is +0.81, with z along the axis of Vzz. These counts move charge from anions to cations, so they compare only between sites with like neighbours, and to about 0.03 electron. A positive imbalance makes Vzz more positive, but uneven p orbitals, which aren't counted, often outweigh it.", "Where the asymmetry is near 1, Vzz's sign and axis say little.", "The remaining notes are on the crystal's structure and ground state.", "The electrons with a U may settle in several states, and this is the lowest that a search found in this cell."]}, "run_times": {"this_property": ["r²SCAN+U single point with electric field gradients (36 atoms, 96 k-points, spin-polarised): 1.7 min on 16 vCPUs (Intel Xeon).", "r²SCAN+U single point (36 atoms, 96 k-points, spin-polarised): 91 s on 16 vCPUs (Intel Xeon).", "Together these used 52 vCPU-minutes."]}}